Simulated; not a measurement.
{"title": "Co-reactant's ligand exchange, on α-cristobalite SiO₂(101) with 4.9 single silanols per nm²: first P(NMe₂)₃ binds at O–H and loses NMe₂ as HNMe₂; and in this step H₂O replaces the grafted group's NMe₂ with OH, releasing HNMe₂", "sort": "co-reactant's ligand exchange", "process": "Steps of this sort occur in a co-reactant's half-cycle of atomic layer deposition. These molecules and this surface are one of many combinations that were calculated for comparison, and need not be a working process.", "equation": "O–P(NMe₂)₂* + H₂O → O–P(NMe₂)(OH)* + HNMe₂", "notation": "A star marks what is bound to the surface. The atoms before a grafted atom count the surface's hydrogens that its ligands have taken, and it may be bonded to more. NMe₂ is dimethylamido.", "surface": "α-cristobalite SiO₂(101) with 4.9 single silanols per nm², carrying the product of O–H* + P(NMe₂)₃ → O–P(NMe₂)₂* + HNMe₂. Its P atom is bonded to one O of the face's own", "molecules": ["P(NMe₂)₃, tris(dimethylamino)phosphine", "H₂O, water", "HNMe₂, dimethylamine"], "series": [{"series": "on α-cristobalite SiO₂(101) with 4.9 single silanols per nm²: first M(NMe₂)₃ binds at O–H and loses NMe₂ as HNMe₂; and in this step H₂O replaces the grafted group's NMe₂ with OH, releasing HNMe₂", "what_changes": "the central atom M", "here": "P"}, {"series": "on α-cristobalite SiO₂(101) with 4.9 single silanols per nm²: first PL₃ binds at O–H and loses L as HL; and in this step H₂O replaces the grafted group's L with OH, releasing HL", "what_changes": "the ligand L", "here": "NMe₂"}, {"series": "on α-cristobalite SiO₂(101) with 4.9 single silanols per nm²: first P(NMe₂)₃ binds at O–H and loses NMe₂ as HNMe₂; and in this step H₂O replaces the grafted group's NMe₂ with OH, releasing HNMe₂, with or without a helper, whose own adsorption counts in energies from the gas", "what_changes": "the helping molecule", "here": "none"}], "method": {"slab": "The slab was cut from the bulk crystal, with two sheets of tetrahedra. Its lowest layers are held at the bulk's places, and their cut bonds are capped with H. Its top was annealed with the learned potential PET-MAD-S 1.6, and r²SCAN+rVV10 then chose among several forms. The cell has r²SCAN+rVV10's own lattice constants. For this record DFT relaxed all but the 40 held atoms of the slab's 130 (Si₃₂PC₄H₂₇N₂O₆₄), in a periodic cell of 12.86 by 12.86 Å at 99° (1.63 nm²) that is 25 Å high. Any DFT that went into making the slab beforehand, as for its lattice constants, was done in our DFT code, another plane-wave PAW code.", "dft": "Plane-wave PAW DFT in VASP 6.6.1, with a cutoff of 500 eV, the Γ point alone, Gaussian smearing of 0.01 eV and a dipole correction. Each gas is one molecule in a box, at the same cutoff. The PAW datasets are VASP's C_GW_new, H_GW, N_GW_new, O_GW_new, P_h and Si, whose projectors are applied in real space on slabs. Structures were converged on r²SCAN+rVV10's own forces, to 0.03 eV/Å unless a doubt says otherwise, by our optimiser, in which a learned potential only chooses the next point. Each energy is then a single point from a fresh start, with its total moment held at a whole number. Where a closed shell on a slab had orbitals that polarise easily, or a narrow gap, a start with opposed moments was tried too, and a triplet if that won, if the gap was narrow or, in r²SCAN+rVV10, if one atom had filled and empty levels close together. A molecule with a small gap was tried at other total moments. Other methods began from r²SCAN+rVV10's moments, and on a slab kept an open shell's total. The lowest state is given, and that search can miss a lower one. The values in HSE06-D3(BJ), rev-vdW-DF2 and RPBE are such single points on r²SCAN+rVV10's structures, and not those methods' own minima or saddles. RPBE has no dispersion term, so can put a state that dispersion binds, as it does a large adsorbed molecule, far too high. Short launches in RPBE start each run, seed its spins, and print the charges of r²SCAN+rVV10's orbitals, which they then hold still. Their energies and forces, of which VASP can warn, aren't used.", "search": "Paths were searched with the potential PET-MAD (PET-MAD-S 1.6, learned from r²SCAN without spin), with D3(BJ) added. From 6 choices of reacting atoms it relaxed 210 poses with the bonds half made, tried to climb from 33 of them to saddles, and drove the bonds from 20 other starts, and found 38 paths, repeats included. The choices were of these sorts: at the grafted P, with the molecule's hydrogen going straight to the NMe₂; at the grafted P, with the molecule's proton passed on by an OH bonded to one Si. A second learned potential made 150 further searches for saddles and relaxed 200 poses of the adsorbed gas. 7 of the lowest paths were then tried in DFT. The record gives one that runs downhill from the gas if there is one, and otherwise the lowest, preferring those without side reactions. Each saddle has a negative curvature in DFT, and was followed down on both sides. A lower path, or another reaction altogether, may exist. Any barrier between the gas and the path's start wasn't searched for in DFT.", "clusters": "A value “on a cluster” is the slab's in HSE06-D3(BJ), plus the named method's less HSE06-D3(BJ)'s on C2H11N2O2P, which is cut from each structure around the reacting atoms, with H on its 3 cut bonds. A gas is its own cluster. Those runs are PySCF's, all-electron and scalar-relativistic (X2C), with density fitting and no counterpoise correction. The functionals are in x2c-TZVPPall with added diffuse functions, and the VV10 and rVV10 terms are evaluated on densities that were converged without them. CCSD(T) is on restricted Hartree–Fock orbitals in x2c-TZVPPall, with a frozen core, and without the empty natural orbitals that MP2 and HSE06 hardly fill. MP2 adds those orbitals and the step to x2c-QZVPPall with diffuse functions, without extrapolating. Whatever the cluster leaves out, such as most of a molecule's binding by dispersion, stays the hybrid's. As a test of the cut, the change from r²SCAN+rVV10 to HSE06-D3(BJ) in the barrier differs by 0.02 eV between cluster and slab, or 1% of that value. In six other cases, ωB97M-V's values on a cluster lay a mean 0.07 eV (6%) from its values on the whole slab in our DFT code, mostly binding more, and 0.19 eV (25%) for one adsorption.", "zero_point_terms": "They are harmonic, from the vibrations of 15 atoms at and around the reacting bonds, with all the others held. Each is for r²SCAN+rVV10's own states, and needn't suit a method whose value is between others. DFT's are from central differences of 0.03 Å, which soften the turning of an X–H, so that a free H₂'s or HF's reads up to about 200i cm⁻¹. "}, "known_errors": ["This sort of step missed our check against measurements. Against 4 measured apparent activation energies, of silanes with silica's OH and of water with Al–CH₃, with zero-point terms added, r²SCAN+rVV10 was off by 0.27 eV on average (31% of their mean size), and too low in 2. On the same structures the error was 0.26 eV (30%) in HSE06-D3(BJ), 0.28 eV (33%) in rev-vdW-DF2, 0.48 eV (56%) in RPBE. Of 5 differences over 0.3 eV between those cases, r²SCAN+rVV10 had the right sign in 3, and was off by 0.45 eV (55%) on average. One reference was measured in supercritical CO₂, and one is our slope through two measured rates. No barrier of a metal precursor, or on a nitride, was checked. As a rough test of energies, one molecule's ligand exchanges in r²SCAN+rVV10 released this share of a whole cycle's measured heat, which includes the film's condensation: 72% for Al₂O₃. These checks, and any counts of repeated searches, are from calculations in our DFT code, another code. On our DFT code's structures for 81 cases, VASP's barriers and energies differed from that code's by a mean 0.016 eV in r²SCAN+rVV10 (1.4% of their mean size), by 0.009 eV or less in HSE06-D3(BJ) and RPBE (under 1%), and by 0.031 eV in rev-vdW-DF2 (3%). In the 38 quickest of 64 cases that were repeated whole, r²SCAN+rVV10's values differed by a median 0.013 eV (1%). But three of those searches ended with another path or site, and had values up to fourfold, or 1.5 eV, apart.", "In 97 random steps of this kind, searched with one potential, a second search with twice the tries found a path more than 0.1 eV lower, or one with no barrier, in 16, where barriers averaged 0.9 eV. Three slower ones hadn't ended, and neither search can find a mechanism that wasn't among its routes.", "In our DFT code, a finer k-mesh moved barriers and reaction energies by under 0.01 eV on average (under 1%), and by 0.17 eV at most.", "Energies are electronic ones, extrapolated to no smearing, with no zero-point, thermal or entropy terms and no spin–orbit coupling. They hold for this slab and coverage, and the slab's size wasn't varied for this case."], "doubts": ["Some of these results are doubtful; see the notes after them."], "reacting_bonds": {"site_and_mechanism": "at the grafted P, with the molecule's hydrogen going straight to the NMe₂", "bonds_to_form": ["H132–N123", "P112–O131"], "bonds_to_break": ["O131–H132"], "bonds_free_to_break_or_stay": ["P112–N123"]}, "outcome": "One saddle was found on the path.", "values": [{"quantity": "barrier", "definition": "The energy of the saddle less that of the adsorbed complex. The path itself starts 0.40 eV above the latter, and no barrier between those two was calculated.", "eV": {"r²SCAN+rVV10": 1.63, "CCSD(T) on a cluster": 1.91, "HSE06-D3(BJ)": 1.82, "rev-vdW-DF2": 1.48, "RPBE": 1.4, "ωB97M-V on a cluster": 1.82}, "agreement": "The slab's 3 methods with dispersion span 0.34 eV, or 21% of r²SCAN+rVV10's value.", "zero_point_term_to_add_eV": {"r²SCAN+rVV10": -0.05}}, {"quantity": "saddle's energy from the gas", "definition": "The energy of the saddle less that of the reactants apart. It's negative where the saddle lies below the gas's level.", "eV": {"r²SCAN+rVV10": 0.82, "CCSD(T) on a cluster": 1.15, "HSE06-D3(BJ)": 1.05, "rev-vdW-DF2": 0.72, "RPBE": 1.01, "ωB97M-V on a cluster": 1.05}, "agreement": "The slab's 3 methods with dispersion agree on the sign, and span 0.33 eV, or 40% of r²SCAN+rVV10's value. RPBE, without dispersion, has the same sign as r²SCAN+rVV10.", "zero_point_term_to_add_eV": {"r²SCAN+rVV10": 0.07}}, {"quantity": "reverse barrier", "definition": "The energy of the saddle less that of the path's end.", "eV": {"r²SCAN+rVV10": 1.67, "CCSD(T) on a cluster": 1.86, "HSE06-D3(BJ)": 1.84, "rev-vdW-DF2": 1.52, "RPBE": 1.9, "ωB97M-V on a cluster": 1.78}, "agreement": "The slab's 3 methods with dispersion span 0.32 eV, or 19% of r²SCAN+rVV10's value.", "zero_point_term_to_add_eV": {"r²SCAN+rVV10": -0.03}}, {"quantity": "adsorption energy", "definition": "The energy of the adsorbed complex less that of the reactants apart. It's negative where the gas binds, before it reacts. Only places near the reacting sites were searched.", "eV": {"r²SCAN+rVV10": -0.81, "CCSD(T) on a cluster": -0.76, "HSE06-D3(BJ)": -0.77, "rev-vdW-DF2": -0.76, "RPBE": -0.4, "ωB97M-V on a cluster": -0.77}, "agreement": "The slab's 3 methods with dispersion agree on the sign, and span 0.05 eV, or 6% of r²SCAN+rVV10's value. RPBE, without dispersion, has the same sign as r²SCAN+rVV10.", "zero_point_term_to_add_eV": {"r²SCAN+rVV10": 0.12}}, {"quantity": "reaction energy", "definition": "The energy of the products apart less that of the reactants apart. It's negative where the step releases energy. The surface after was relaxed from this path's end, and may not be in its lowest form.", "eV": {"r²SCAN+rVV10": -0.05, "CCSD(T) on a cluster": 0.01, "HSE06-D3(BJ)": -0.03, "rev-vdW-DF2": -0.03, "RPBE": -0.48, "ωB97M-V on a cluster": -0.04}, "agreement": "The slab's 3 methods with dispersion agree on the sign, and span 0.02 eV. RPBE, without dispersion, has the same sign as r²SCAN+rVV10.", "zero_point_term_to_add_eV": {"r²SCAN+rVV10": 0.05}}, {"quantity": "reaction energy before anything leaves", "definition": "The energy of the path's end less that of the reactants apart.", "eV": {"r²SCAN+rVV10": -0.85, "CCSD(T) on a cluster": -0.71, "HSE06-D3(BJ)": -0.79, "rev-vdW-DF2": -0.79, "RPBE": -0.9, "ωB97M-V on a cluster": -0.73}, "agreement": "The slab's 3 methods with dispersion agree on the sign, and span 0.06 eV, or 7% of r²SCAN+rVV10's value. RPBE, without dispersion, has the same sign as r²SCAN+rVV10.", "zero_point_term_to_add_eV": {"r²SCAN+rVV10": 0.1}}, {"quantity": "desorption energy of what leaves", "definition": "The energy of the products apart less that of the path's end. It includes the surface's relaxation afterwards, and no barrier to it was searched for.", "eV": {"r²SCAN+rVV10": 0.8, "CCSD(T) on a cluster": 0.72, "HSE06-D3(BJ)": 0.77, "rev-vdW-DF2": 0.76, "RPBE": 0.42, "ωB97M-V on a cluster": 0.69}, "agreement": "The slab's 3 methods with dispersion agree on the sign, and span 0.04 eV, or 5% of r²SCAN+rVV10's value. RPBE, without dispersion, has the same sign as r²SCAN+rVV10.", "zero_point_term_to_add_eV": {"r²SCAN+rVV10": -0.05}}], "rate_constants": {"about": "log₁₀ of rates in s⁻¹ over one saddle at one site, by harmonic transition-state theory. Each takes its method's energies, and r²SCAN+rVV10's quantum vibrations of the atoms that the zero-point terms cover, with those under 50 cm⁻¹ raised to that. The spread is that of the methods with dispersion. It isn't the whole error, since tunnelling, other paths, anharmonic motion and the other atoms' entropy are left out. None is given where a barrier is too low for the theory, or from a molecule that the method binds by under 3kT. They haven't been checked against measurements, and aren't rates of growth or etching.", "tables": [{"of": "From the gas over the saddle. It's for a free site and an ideal gas at 1 Torr, and holds while adsorbed molecules mostly desorb again. None is given where they would mostly fill the site.", "rates": [{"celsius": 100, "log10_per_second": {"r²SCAN+rVV10": -8.9, "CCSD(T) on a cluster": -13.4, "HSE06-D3(BJ)": -12.0, "rev-vdW-DF2": -7.6, "RPBE": -11.5, "ωB97M-V on a cluster": -12.1}, "spread_in_decades": 5.8}, {"celsius": 200, "log10_per_second": {"r²SCAN+rVV10": -6.4, "CCSD(T) on a cluster": -9.9, "HSE06-D3(BJ)": -8.8, "rev-vdW-DF2": -5.4, "RPBE": -8.4, "ωB97M-V on a cluster": -8.8}, "spread_in_decades": 4.5}, {"celsius": 300, "log10_per_second": {"r²SCAN+rVV10": -4.7, "CCSD(T) on a cluster": -7.6, "HSE06-D3(BJ)": -6.7, "rev-vdW-DF2": -3.9, "RPBE": -6.3, "ωB97M-V on a cluster": -6.7}, "spread_in_decades": 3.7}, {"celsius": 400, "log10_per_second": {"r²SCAN+rVV10": -3.5, "CCSD(T) on a cluster": -6.0, "HSE06-D3(BJ)": -5.2, "rev-vdW-DF2": -2.8, "RPBE": -4.9, "ωB97M-V on a cluster": -5.2}, "spread_in_decades": 3.2}]}, {"of": "From the adsorbed complex over the saddle. The molecule can desorb instead, so this doesn't rank gases by how readily they react.", "rates": [{"celsius": 100, "log10_per_second": {"r²SCAN+rVV10": -8.2, "CCSD(T) on a cluster": -12.0, "HSE06-D3(BJ)": -10.8, "rev-vdW-DF2": -6.2, "RPBE": -5.1, "ωB97M-V on a cluster": -10.8}, "spread_in_decades": 5.8}, {"celsius": 200, "log10_per_second": {"r²SCAN+rVV10": -3.6, "CCSD(T) on a cluster": -6.6, "HSE06-D3(BJ)": -5.6, "rev-vdW-DF2": -2.0, "RPBE": -1.2, "ωB97M-V on a cluster": -5.6}, "spread_in_decades": 4.6}, {"celsius": 300, "log10_per_second": {"r²SCAN+rVV10": -0.6, "CCSD(T) on a cluster": -3.1, "HSE06-D3(BJ)": -2.3, "rev-vdW-DF2": 0.7, "RPBE": 1.4, "ωB97M-V on a cluster": -2.3}, "spread_in_decades": 3.8}, {"celsius": 400, "log10_per_second": {"r²SCAN+rVV10": 1.5, "CCSD(T) on a cluster": -0.6, "HSE06-D3(BJ)": 0.1, "rev-vdW-DF2": 2.6, "RPBE": 3.2, "ωB97M-V on a cluster": 0.1}, "spread_in_decades": 3.2}]}, {"of": "Backwards from the path's end over the saddle. The molecule can desorb instead, so this doesn't rank gases by how readily they react.", "rates": [{"celsius": 100, "log10_per_second": {"r²SCAN+rVV10": -9.9, "CCSD(T) on a cluster": -12.4, "HSE06-D3(BJ)": -12.2, "rev-vdW-DF2": -7.8, "RPBE": -13.0, "ωB97M-V on a cluster": -11.3}, "spread_in_decades": 4.6}, {"celsius": 200, "log10_per_second": {"r²SCAN+rVV10": -5.1, "CCSD(T) on a cluster": -7.1, "HSE06-D3(BJ)": -6.9, "rev-vdW-DF2": -3.4, "RPBE": -7.5, "ωB97M-V on a cluster": -6.2}, "spread_in_decades": 3.7}, {"celsius": 300, "log10_per_second": {"r²SCAN+rVV10": -1.9, "CCSD(T) on a cluster": -3.6, "HSE06-D3(BJ)": -3.4, "rev-vdW-DF2": -0.6, "RPBE": -4.0, "ωB97M-V on a cluster": -2.9}, "spread_in_decades": 3.0}, {"celsius": 400, "log10_per_second": {"r²SCAN+rVV10": 0.3, "CCSD(T) on a cluster": -1.1, "HSE06-D3(BJ)": -1.0, "rev-vdW-DF2": 1.4, "RPBE": -1.5, "ωB97M-V on a cluster": -0.5}, "spread_in_decades": 2.5}]}]}, "notes": ["Where two minima follow each other on the path, the saddle between them wasn't located. They can differ in conformation or in bonding.", "A separate search over sites and conformers found no product of this equation alone that lies more than 0.05 eV below this path's.", "HSE06-D3(BJ)'s exact exchange is on VASP's coarser grid (PRECFOCK = Fast). "], "states": {"about": "All of these are r²SCAN+rVV10's, unless a key names another method. An atom's number is its place in the cell, and a bonded neighbour is any atom within about 1.3 times the sum of the covalent radii, which at a saddle can be a mere contact. Energies count from the surface before the step, with any arriving gas far away. An imaginary wavenumber is from DFT's curvature along a direction that the optimiser's model gave, so its size is roughly a lower limit. Stiff vibrations are the harmonic ones above 1300 cm⁻¹, of the atoms around the reacting bonds alone. A slab's gap and edges are those of the whole thin slab at its k-points, surface states and underside included, so they aren't the material's own. Where a molecule has no bound empty level, its LUMO is a state of its box. The dipole is the whole cell's, and is positive where its positive end is on top. Bader's charges are from VASP's smooth valence density, in basins that critic2 found, and in tests lay up to 0.23 e from those of our DFT code (about 6% of Si's, and 10% of H's). ", "in_order": [{"state": "the surface before the step", "is": "a minimum", "lengths_Å": {"P112–N123": 1.72}, "bonded_neighbours_Å": {"P112": "O98 1.63, N114 1.67, N123 1.72", "N123": "C124 1.47, C122 1.47, P112 1.72"}, "bader_charges_e": {"P112": 2.16, "N123": -1.46}, "gap_eV": {"r²SCAN+rVV10": 4.69, "HSE06-D3(BJ)": 5.51}, "band_edges_from_the_vacuum_eV": {"r²SCAN+rVV10": {"highest_filled": -5.69, "lowest_empty": -1.0}, "HSE06-D3(BJ)": {"highest_filled": -6.34, "lowest_empty": -0.84}}, "dipole_e_Å": 0.43}, {"state": "the arriving gas", "is": "a molecule of H₂O", "lengths_Å": {"O131–H132": 0.96}, "stiff_vibrations_per_cm": [1629, 3778, 3882], "bonded_neighbours_Å": {"O131": "H132 0.96, H133 0.96", "H132": "O131 0.96"}, "bader_charges_e": {"O131": -1.25, "H132": 0.62}, "homo_lumo_gap_eV": {"r²SCAN+rVV10": 7.19, "HSE06-D3(BJ)": 7.95}}, {"state": "the adsorbed complex", "is": "a minimum off the path, the lowest that was found with the gas whole, which may lie at another site", "energy_eV": -0.81, "lengths_Å": {"O131–H132": 0.98, "O131–H101": 1.62, "H132–O104": 1.86}, "bonded_neighbours_Å": {"H101": "O97 1.00", "O104": "H108 0.99, Si81 1.62", "O131": "H133 0.97, H132 0.98", "H132": "O131 0.98"}, "bader_charges_e": {"H101": 0.7, "O104": -1.51, "O131": -1.32, "H132": 0.67, "sum over the atoms from the gas": 0.01}, "gap_eV": {"r²SCAN+rVV10": 4.58, "HSE06-D3(BJ)": 5.38}, "dipole_e_Å": 0.37}, {"state": "the path's start", "is": "a minimum", "energy_eV": -0.41, "lengths_Å": {"H132–N123": 4.04, "P112–O131": 4.05, "O131–H132": 0.97, "P112–N123": 1.72}}, {"state": "intermediate 1", "is": "a minimum", "energy_eV": -0.56, "lengths_Å": {"H132–N123": 1.65, "P112–O131": 3.36, "O131–H132": 1.02, "P112–N123": 1.76}}, {"state": "the saddle", "is": "a saddle", "energy_eV": 0.82, "lengths_Å": {"H132–N123": 1.01, "P112–O131": 2.02, "O131–H132": 2.19, "P112–N123": 2.67}, "angles_deg": {"O131–H132–N123": 113, "P112–N123–H132": 88, "H132–O131–P112": 84, "N123–P112–O131": 71}, "bonded_neighbours_Å": {"P112": "O98 1.61, O131 2.02, N114 1.68", "N123": "H132 1.01, C124 1.46, C122 1.46", "O131": "H133 0.97, P112 2.02", "H132": "N123 1.01"}, "bader_charges_e": {"P112": 1.93, "N123": -1.16, "O131": -1.27, "H132": 0.47}, "gap_eV": {"r²SCAN+rVV10": 3.55, "HSE06-D3(BJ)": 4.54}, "dipole_e_Å": 0.55}, {"state": "intermediate 2", "is": "a minimum", "energy_eV": -0.45, "lengths_Å": {"H132–N123": 1.01, "P112–O131": 1.66, "O131–H132": 3.99, "P112–N123": 4.99}}, {"state": "the path's end", "is": "a minimum", "energy_eV": -0.85, "lengths_Å": {"H132–N123": 1.02, "P112–O131": 1.61, "O131–H132": 3.11, "P112–N123": 3.48}, "bonded_neighbours_Å": {"P112": "O131 1.61, O98 1.63, N114 1.67", "N123": "H132 1.02, C122 1.46, C124 1.47", "O131": "H133 1.06, P112 1.61", "H132": "N123 1.02"}, "bader_charges_e": {"P112": 2.22, "N123": -1.18, "O131": -1.45, "H132": 0.44}, "gap_eV": {"r²SCAN+rVV10": 5.03, "HSE06-D3(BJ)": 5.64}, "dipole_e_Å": 0.93}, {"state": "the surface after the step", "is": "a minimum", "lengths_Å": {"P112–O131": 1.66}, "stiff_vibrations_per_cm": [3783], "bonded_neighbours_Å": {"P112": "O98 1.63, O131 1.66, N114 1.65", "O131": "H133 0.96, P112 1.66"}, "bader_charges_e": {"P112": 2.2, "O131": -1.39}, "gap_eV": {"r²SCAN+rVV10": 5.13, "HSE06-D3(BJ)": 5.94}, "band_edges_from_the_vacuum_eV": {"r²SCAN+rVV10": {"highest_filled": -6.18, "lowest_empty": -1.04}, "HSE06-D3(BJ)": {"highest_filled": -6.87, "lowest_empty": -0.93}}, "dipole_e_Å": 0.36}, {"state": "the leaving gas", "is": "a molecule of C₂H₇N", "lengths_Å": {"H132–N123": 1.01}, "bonded_neighbours_Å": {"N123": "H132 1.01, C122 1.45, C124 1.45", "H132": "N123 1.01"}, "bader_charges_e": {"N123": -1.14, "H132": 0.39}, "homo_lumo_gap_eV": {"r²SCAN+rVV10": 5.13, "HSE06-D3(BJ)": 5.61}}]}, "structures": {"about": "Positions in Å of the reacting groups and the atoms that hold them, with the vacuum along +z. The slab is periodic in its plane, so two bonded atoms may be printed a cell apart. The minima and saddles are r²SCAN+rVV10's.", "the path's start": "O98 1.14 11.34 13.73; P112 1.99 11.24 15.11; N114 1.41 9.83 15.78; C122 -0.22 12.57 16.06; N123 1.23 12.60 15.84; C124 1.95 13.07 17.03; H125 -0.73 12.29 15.14; H126 -0.49 11.87 16.86; H127 -0.55 13.57 16.35; H128 1.78 12.42 17.90; H129 3.02 13.12 16.81; H130 1.61 14.08 17.27; O131 4.23 14.62 15.01; H132 3.89 15.28 14.40; H133 5.18 14.61 14.84", "the saddle": "O98 1.21 11.14 13.85; P112 1.84 10.70 15.27; N114 0.83 9.39 15.57; C122 -1.55 12.13 16.08; N123 -0.12 12.14 16.38; C124 0.14 12.12 17.81; H125 -1.70 12.11 15.00; H126 -2.01 11.23 16.50; H127 -2.07 13.01 16.49; H128 -0.19 11.16 18.22; H129 1.21 12.22 18.00; H130 -0.39 12.92 18.35; O131 2.39 12.64 15.34; H132 0.31 12.96 15.96; H133 2.77 12.80 16.22", "the path's end": "O98 1.14 11.29 13.74; P112 2.03 11.17 15.10; N114 1.19 10.11 16.07; C122 2.30 12.62 18.84; N123 3.05 13.21 17.73; C124 4.38 12.61 17.56; H125 1.34 13.14 18.95; H126 2.09 11.57 18.60; H127 2.85 12.67 19.79; H128 4.26 11.55 17.32; H129 4.90 13.08 16.73; H130 4.99 12.69 18.47; O131 1.62 12.61 15.67; H132 3.14 14.21 17.86; H133 2.23 12.90 16.49"}, "notes_on_the_results": {"doubts": ["The path's start lies 0.40 eV above the adsorbed complex. No path up to it was converged, so a higher saddle may lie there. Or a much easier way may start from that complex.", "Another proposed path, which might be lower, came to nothing in DFT. It reacted in another way first."]}, "run_times": ["search for the lowest product with the learned potential PET-MAD and D3(BJ), 2 runs (133 to 140 atoms): 802 to 930 s each on 16 vCPUs (AMD EPYC).", "first guesses at the step's saddles with the learned potential PET-MAD and D3(BJ), 2 runs (133 to 140 atoms): 454 to 760 s each on 16 vCPUs (AMD EPYC, Intel Xeon).", "relaxations with a learned potential, and not DFT, 3 runs (123 to 133 atoms): 18 to 71 s each on one shared H100.", "checks of the proposed structures with the learned potential PET-MAD and D3(BJ), 3 runs (133 to 140 atoms): 84 to 208 s each on 8 vCPUs (Intel Xeon).", "search for the step's paths with the learned potential PET-MAD and D3(BJ) (133 atoms): 5,889 s on 16 vCPUs (AMD EPYC).", "searches for saddles and their ends with a learned potential, and not DFT, 3 runs (133 atoms): 11 to 116 s each on one shared H100.", "single points of a molecule or a capped cluster in HSE06-D3(BJ), ωB97M-V, r²SCAN+rVV10, in a triple-zeta basis, in PySCF, 7 runs (3 to 18 atoms): 15 to 110 s each on 8 vCPUs (AMD EPYC, Intel Xeon).", "CCSD(T) of a molecule or a capped cluster in a triple-zeta basis, with MP2 in a quadruple-zeta one, in PySCF, 4 runs (3 to 15 atoms): 9 to 157 s each on 8 vCPUs (AMD EPYC, Intel Xeon).", "CCSD(T) of a molecule or a capped cluster in a triple-zeta basis, with MP2 in a quadruple-zeta one, in PySCF, 3 runs (18 atoms): 222 to 246 s each on 16 vCPUs (AMD EPYC)."]}